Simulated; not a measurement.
{"molecule": "Mo(EtCp)", "what": "How (ethylcyclopentadienyl)molybdenum ionises, takes up an electron and breaks into ions, in the gas", "formula": "C7H9Mo", "ligands": {"EtCp": "ethylcyclopentadienyl"}, "about": "Each species is calculated as one molecule in vacuum, in its lowest form found. Molecules are chosen to fill series, and some have never been made.", "series": ["The ions of M(EtCp), in the gas", "The ions of MoX, in the gas", "The ions of Mo(EtCp)Hₙ, in the gas", "The ions of Mo(EtCp)(CO)ₙ, in the gas", "Ions by the loss of EtCp from M(EtCp), in the gas", "Ions by the loss of X from MoX, in the gas", "Ions by the loss of EtCp from Mo(EtCp)Hₙ, in the gas", "Ions by the loss of EtCp from Mo(EtCp)(CO)ₙ, in the gas"], "method": {"program": "PySCF 2.15.1, with density fitting. Our own code converges most of its orbitals, by direct minimisation, moves the atoms, and does some of its sums in a faster order.", "structures": "Relaxed in ωB97X-D3(BJ) and def2-TZVP (def2-SVP on C and H past 12 atoms), with core potentials beyond Kr, and with diffuse s and p functions for an anion. Differences of its forces gave the harmonic vibrations. Hirshfeld's charges and spins rest on spherical, spin-restricted Hartree–Fock atoms in their ground configurations, with fractional fillings.", "search": "A neutral's shapes, conformers and spins were searched with the learned potential OrbMol-v2, and then with DFT. Each ion was relaxed in its likely spins, first in def2-SVP, from the neutral's structure, from forms that the potential proposed and, with up to 8 atoms, from stretched and bent ones. It's the lowest form that any start reached, even if its bonds changed. Other isomers weren't searched for, and may lie lower.", "energies": "Differences of single points on those structures, with all electrons and scalar relativity (X2C), in x2c-TZVPPall with diffuse s, p and d functions (on H, x2c-TZVPall with a diffuse s). Each electronic state is the lowest found in ωB97X-D3(BJ), and the other methods start from it. Open shells are unrestricted, and so is a singlet where that was found to lower it. The main method is ωB97M-V, whose VV10 term is added after convergence, and B2GP-PLYP is a double hybrid. Each species has the spin that is lowest in ωB97M-V, unless all three other functionals put another lower. PBE0, and r²SCAN more so, tend to spread a hole or an extra electron too widely, which makes such ions too stable. An anion counts only if it holds its electron, in ωB97M-V and at its own structure, since the energy of one that doesn't depends on the basis.", "CCSD(T)": "On BHandHLYP's determinant of the same state, in x2c-QZVPPall with diffuse s to f functions (on H, x2c-TZVPPall with diffuse s and p). The empty orbitals are cut to the natural ones with fillings over about 10⁻⁴, and MP2 adds the rest. The valence is correlated, with the outer core of groups 1 to 12 and the filled d shell of groups 13 and 14. It isn't extrapolated to a complete basis.", "shared_terms": "Every method's value includes the same spin–orbit shift, from two-component X2C with Boettger's screening, in a split-valence basis, with 30% exact and 70% non-collinear Slater exchange, whose spin part is scaled where a transition metal's spin would otherwise change. In tests that scaling itself lowered a state by up to 0.14 eV (2% of an ionisation energy), and which states had it isn't recorded. The shift can also miss much of a degenerate level's lowering, which matters most in small radicals of heavy metals. Adiabatic values and thresholds are for 0 K, with the same unscaled zero-point energies. Vertical ones have none. An affinity is positive where the anion lies below the neutral.", "neutrals_whose_search_was_refined_in_PBE0-D3(BJ)_in_dft": ["EtCp"]}, "checks_against_measurements": ["On 24 measured vertical ionisation energies of transition metals' compounds (d⁰ and d¹⁰ halides and oxides, metallocenes and two carbonyls), ωB97M-V is off by a mean of 0.22 eV (2.3%), which passes the limit of 5% that was set beforehand, as do its trends. Its mean signed error is -0.7%, and its largest is 0.64 eV. Its differences between related molecules are 32% off, and 27 of the 30 that are clearly not zero have the right sign. The other methods' mean errors are PBE0-D3(BJ) 3.5% on 24, r²SCAN-D4 4.2% on 24, B2GP-PLYP-D3(BJ) 4.2% on 24, CCSD(T) 1.6% on 16.", "On 23 measured adiabatic ionisation energies of transition metals' compounds (small oxides, carbonyls, Cp compounds and three monofluorides), ωB97M-V is off by a mean of 0.22 eV (2.9%), which passes the limit of 5% that was set beforehand, as do its trends. It had no case like this one, so this counts as unchecked.", "On 36 measured adiabatic electron affinities of transition metals' compounds (mostly oxides and carbonyls, with only two halides), ωB97M-V is off by a mean of 0.20 eV (9.8%), which passes the limit of 12% that was set beforehand, as do its trends. Its mean signed error is -5.6%, and its largest is 0.82 eV. Its differences between related molecules are 32% off, and 71 of the 72 that are clearly not zero have the right sign. The other methods' mean errors are PBE0-D3(BJ) 9.5% on 36, r²SCAN-D4 10.7% on 36, B2GP-PLYP-D3(BJ) 18.5% on 36, CCSD(T) 4.9% on 30.", "On 14 measured vertical detachment energies (two thirds of them of metal halides' closed-shell anions), ωB97M-V is off by a mean of 0.13 eV (2.7%), but that is too few to judge. It gave no value for 1 more. Its mean signed error is -2.0%, and its largest is 0.22 eV. Its differences between related molecules are 17% off, and 5 of the 5 that are clearly not zero have the right sign. The other methods' mean errors are PBE0-D3(BJ) 11.1% on 14, r²SCAN-D4 15.0% on 14, B2GP-PLYP-D3(BJ) 5.4% on 14, CCSD(T) 1.2% on 14.", "On 16 measured thresholds of dissociative ionisation (of halomethanes, three hydrides and three carbonyls), ωB97M-V is off by a mean of 0.25 eV (2.1%), which passes the limit of 3% that was set beforehand, as do its trends. It had no case like this one, so this counts as unchecked.", "Vertical affinities and the other thresholds have no check of their own."], "check_of_the_search": "120 of these molecules, of up to 25 atoms, were drawn at random and calculated again from other starts, with twice the search. Of 63 main-group ones, 59 kept their ionisation energies and adiabatic affinity within 0.05 eV (about 0.5% of an ionisation energy), and in 1 a value changed by over 0.2 eV or only one search found the ion. Of 57 with a transition metal, 54 kept their ionisation energies and adiabatic affinity within 0.05 eV (about 0.5% of an ionisation energy), and in none a value changed by over 0.2 eV or only one search found the ion.", "check_in_a_second_code": "Psi4 1.11 repeated ωB97M-V's single points for 56 small molecules drawn at random, from its own first guess and with no search for the electronic state. Of 99 adiabatic ionisation energies and affinities, 88 agree within 0.02 eV (about 0.2% of an ionisation energy, or 1% of an affinity), and 9 differ by over 0.1 eV. In 8 of those Psi4's total energies are the higher, as they would be if it stopped in a higher state. The median difference is 0.3 meV. ", "doubts": ["Some of these results are doubtful; see the notes after them."], "ionisation": {"vertical_ionisation_energy": {"eV": {"ωB97M-V": 5.92, "PBE0-D3(BJ)": 5.94, "r²SCAN-D4": 6.03, "B2GP-PLYP-D3(BJ)": 5.89, "CCSD(T)": 6.01}, "agreement": "They agree on its sign, and span 0.14 eV (2% of ωB97M-V's).", "of_which_eV": {"spin–orbit": -0.02}}, "adiabatic_ionisation_energy": {"the_ion_is": "rearranged", "eV": {"ωB97M-V": 5.49, "PBE0-D3(BJ)": 5.55, "r²SCAN-D4": 5.68, "B2GP-PLYP-D3(BJ)": 5.37, "CCSD(T)": 5.5}, "agreement": "They agree on its sign, and span 0.31 eV (6% of ωB97M-V's).", "of_which_eV": {"zero-point": 0.02, "spin–orbit": 0.0}}, "the_ion's_relaxation_from_the_neutral's_structure_in_ωB97M-V_eV": -0.48, "the_orbital_that_is_emptied_in_ωB97M-V": {"percent_on": {"Mo 4d": 39, "C 2p": 29, "Mo 5s": 25, "beyond the free atoms' filled and partly filled shells": 5}, "rms_radius_Å": 2.0, "without_that_electron_it_is_a": "quintet"}, "notes": ["Mo(EtCp)⁺ has 1 new Mo–C contact at a bonding distance (2.55 Å).", "A spectrum is unlikely to show the adiabatic value, since that form is so unlike the neutral, and a barrier may lie between them."]}, "attachment": {"vertical_electron_affinity": {"eV": {"ωB97M-V": 0.76, "PBE0-D3(BJ)": 0.8, "r²SCAN-D4": 0.87, "B2GP-PLYP-D3(BJ)": 0.78, "CCSD(T)": 0.95}, "agreement": "They agree on its sign, and span 0.19 eV (25% of ωB97M-V's).", "of_which_eV": {"spin–orbit": -0.01}}, "adiabatic_electron_affinity": {"eV": {"ωB97M-V": 0.96, "PBE0-D3(BJ)": 0.96, "r²SCAN-D4": 1.05, "B2GP-PLYP-D3(BJ)": 0.95, "CCSD(T)": 1.12}, "agreement": "They agree on its sign, and span 0.17 eV (18% of ωB97M-V's).", "of_which_eV": {"zero-point": 0.03, "spin–orbit": -0.01}}, "anion's_vertical_detachment_energy": {"eV": {"ωB97M-V": 0.99, "PBE0-D3(BJ)": 1.07, "r²SCAN-D4": 1.19, "B2GP-PLYP-D3(BJ)": 1.04, "CCSD(T)": 1.25}, "agreement": "They agree on its sign, and span 0.26 eV (26% of ωB97M-V's).", "of_which_eV": {"spin–orbit": -0.03}}, "the_ion's_relaxation_from_the_neutral's_structure_in_ωB97M-V_eV": -0.17, "the_extra_electron's_orbital_in_the_relaxed_anion_in_ωB97M-V": {"percent_on": {"Mo 5s": 73, "Mo 4d": 13, "beyond the free atoms' filled and partly filled shells": 9}, "rms_radius_Å": 2.4, "without_that_electron_it_is_a": "sextet"}}, "breaking": {"a_threshold_is": "The least energy that an electron has to bring, for two parts at rest in their lowest forms. An ion can appear later than that, since no barrier or rate of breaking is calculated, and attachment happens only at the molecule's resonances, which aren't calculated either. A negative threshold means that the step gives out energy. To break a bond into neutrals or an ion pair, an electron usually has to excite the molecule first, which can take several eV more than the energy given. Only the breaks that are listed were calculated, and another, such as one within a ligand or the loss of H2 or HX, may need less.", "breaks": [{"parts": [{"species": "Mo", "name": "molybdenum atom", "spins": {"Mo": "septet", "Mo⁺": "sextet", "Mo⁻": "sextet"}, "in_ωB97M-V_eV": {"adiabatic ionisation energy": 6.91, "adiabatic electron affinity": 0.62}}, {"species": "EtCp", "name": "ethylcyclopentadienyl radical", "spins": {"EtCp": "doublet", "EtCp⁺": "triplet", "EtCp⁻": "singlet"}, "in_ωB97M-V_eV": {"adiabatic ionisation energy": 7.92, "adiabatic electron affinity": 1.67}}], "thresholds": [{"bond dissociation energy at 0 K": "Mo(EtCp) → Mo + EtCp", "eV": {"ωB97M-V": 2.25, "PBE0-D3(BJ)": 2.11, "r²SCAN-D4": 1.99, "B2GP-PLYP-D3(BJ)": 2.41, "CCSD(T)": 2.3}, "agreement": "They agree on its sign, and span 0.42 eV (19% of ωB97M-V's).", "of_which_eV": {"zero-point": -0.08, "spin–orbit": 0.01}}, {"dissociative ionisation": "e⁻ + Mo(EtCp) → Mo⁺ + EtCp + 2 e⁻", "eV": {"ωB97M-V": 9.17, "PBE0-D3(BJ)": 9.3, "r²SCAN-D4": 9.47, "B2GP-PLYP-D3(BJ)": 9.38, "CCSD(T)": 9.39}, "agreement": "They agree on its sign, and span 0.30 eV (3% of ωB97M-V's).", "of_which_eV": {"zero-point": -0.08, "spin–orbit": 0.01}, "dissociation_energy_of_Mo(EtCp)⁺_into_these_in_ωB97M-V_eV": 3.68}, {"dissociative ionisation": "e⁻ + Mo(EtCp) → Mo + EtCp⁺ + 2 e⁻", "eV": {"ωB97M-V": 10.18, "PBE0-D3(BJ)": 9.92, "r²SCAN-D4": 9.75, "B2GP-PLYP-D3(BJ)": 10.21, "CCSD(T)": 10.31}, "agreement": "They agree on its sign, and span 0.56 eV (6% of ωB97M-V's).", "of_which_eV": {"zero-point": -0.05, "spin–orbit": 0.01}, "dissociation_energy_of_Mo(EtCp)⁺_into_these_in_ωB97M-V_eV": 4.69}, {"dissociative attachment": "e⁻ + Mo(EtCp) → Mo⁻ + EtCp", "eV": {"ωB97M-V": 1.64, "PBE0-D3(BJ)": 1.76, "r²SCAN-D4": 1.67, "B2GP-PLYP-D3(BJ)": 1.84, "CCSD(T)": 1.6}, "agreement": "They agree on its sign, and span 0.24 eV (15% of ωB97M-V's).", "of_which_eV": {"zero-point": -0.08, "spin–orbit": 0.01}, "dissociation_energy_of_Mo(EtCp)⁻_into_these_in_ωB97M-V_eV": 2.6}, {"dissociative attachment": "e⁻ + Mo(EtCp) → Mo + EtCp⁻", "eV": {"ωB97M-V": 0.59, "PBE0-D3(BJ)": 0.5, "r²SCAN-D4": 0.42, "B2GP-PLYP-D3(BJ)": 0.68, "CCSD(T)": 0.58}, "agreement": "They agree on its sign, and span 0.26 eV (44% of ωB97M-V's).", "of_which_eV": {"zero-point": -0.1, "spin–orbit": 0.01}, "dissociation_energy_of_Mo(EtCp)⁻_into_these_in_ωB97M-V_eV": 1.55}, {"ion pair": "e⁻ + Mo(EtCp) → Mo⁺ + EtCp⁻ + e⁻", "eV": {"ωB97M-V": 7.5, "PBE0-D3(BJ)": 7.69, "r²SCAN-D4": 7.89, "B2GP-PLYP-D3(BJ)": 7.65, "CCSD(T)": 7.66}, "agreement": "They agree on its sign, and span 0.39 eV (5% of ωB97M-V's).", "of_which_eV": {"zero-point": -0.1, "spin–orbit": 0.01}}]}], "notes": ["In ωB97M-V the lowest dissociative ionisation here is e⁻ + Mo(EtCp) → Mo⁺ + EtCp + 2 e⁻, at 9.17 eV. It's the lowest in the other methods too.", "In ωB97M-V the lowest dissociative attachment here is e⁻ + Mo(EtCp) → Mo + EtCp⁻, at 0.59 eV. It's the lowest in the other methods too."]}, "structures": [{"species": "Mo(EtCp)", "spin": "sextet", "⟨S²⟩_in_ωB97M-V": 8.77, "spins_relaxed": ["doublet", "quartet", "sextet"], "electronic_energies_of_other_low_spins_over_this_one_eV": {"doublet": {"ωB97M-V": 0.16, "PBE0-D3(BJ)": 0.33, "r²SCAN-D4": 0.43, "B2GP-PLYP-D3(BJ)": 0.1}, "quartet": {"ωB97M-V": 0.25, "PBE0-D3(BJ)": 0.22, "r²SCAN-D4": 0.26, "B2GP-PLYP-D3(BJ)": 0.1}}, "starts_relaxed": {"by the learned potential": 102, "by DFT": 6}, "in_ωB97X-D3(BJ)": {"parts": [{"part": "Mo", "count": 1, "Hirshfeld_charge_e": 0.19, "Hirshfeld_spin": 4.6}, {"part": "EtCp", "count": 1, "distances_Å": {"Mo–C": [2.324, 2.403, 2.439, 2.553, 2.565]}, "Hirshfeld_charge_e": -0.19, "Hirshfeld_spin": 0.4}], "zero_point_energy_eV": 3.804, "atoms_Å": "Mo 0.000 0.000 0.000; C 2.427 0.136 0.197; C 1.800 1.402 0.438; C 1.861 2.218 1.707; C 1.797 1.397 2.994; C 1.283 1.859 -0.821; C 1.574 0.881 -1.806; C 2.272 -0.183 -1.176; H 2.953 -0.465 0.939; H 1.042 2.954 1.691; H 2.798 2.804 1.693; H 1.852 2.049 3.879; H 0.857 0.823 3.047; H 2.632 0.681 3.057; H 0.789 2.818 -0.986; H 1.302 0.935 -2.861; H 2.630 -1.091 -1.664"}}, {"species": "Mo(EtCp)⁺", "spin": "triplet", "⟨S²⟩_in_ωB97M-V": 2.02, "spins_relaxed": ["singlet", "triplet", "quintet", "septet"], "electronic_energies_of_other_low_spins_over_this_one_eV": {"quintet": {"ωB97M-V": 0.22, "PBE0-D3(BJ)": 0.18, "r²SCAN-D4": 0.19, "B2GP-PLYP-D3(BJ)": 0.32}, "singlet": {"ωB97M-V": 0.27, "PBE0-D3(BJ)": 0.33, "r²SCAN-D4": 0.38, "B2GP-PLYP-D3(BJ)": 0.34, "note": "This is a mixture of spins (⟨S²⟩ is 0.93 in ωB97M-V), so the pure singlet's gap may differ much. It's probably about twice as large."}}, "starts_relaxed": {"by the learned potential": 72, "by DFT": 8}, "in_ωB97X-D3(BJ)": {"parts": [{"part": "Mo", "count": 1, "Hirshfeld_charge_e": 0.64, "Hirshfeld_spin": 1.79}, {"part": "EtCp", "count": 1, "distances_Å": {"Mo–C": [2.091, 2.173, 2.174, 2.276, 2.276]}, "Hirshfeld_charge_e": 0.37, "Hirshfeld_spin": 0.21}], "zero_point_energy_eV": 3.829, "atoms_Å": "Mo 0.000 0.000 0.000; C 0.618 0.752 -1.944; C 1.698 0.120 -1.214; C 2.145 -1.315 -1.409; C 1.146 -2.190 -0.629; C 1.972 0.912 -0.033; C 1.060 2.013 -0.051; C 0.243 1.916 -1.204; H 0.206 0.441 -2.904; H 3.166 -1.465 -1.030; H 2.144 -1.587 -2.475; H 1.352 -3.269 -0.681; H 1.175 -1.963 0.469; H 0.109 -2.094 -1.042; H 2.763 0.746 0.699; H 0.983 2.784 0.717; H -0.566 2.600 -1.467"}}, {"species": "Mo(EtCp)⁻", "spin": "septet", "⟨S²⟩_in_ωB97M-V": 12.01, "spins_relaxed": ["singlet", "triplet", "quintet", "septet"], "electronic_energies_of_other_low_spins_over_this_one_eV": {"quintet": {"ωB97M-V": 0.43, "PBE0-D3(BJ)": 0.62, "r²SCAN-D4": 0.69, "B2GP-PLYP-D3(BJ)": 0.54, "note": "This is a mixture of spins (⟨S²⟩ is 6.67 in ωB97M-V), so the pure quintet's gap may differ much."}, "triplet": {"ωB97M-V": 0.64, "PBE0-D3(BJ)": 0.67, "r²SCAN-D4": 0.78, "B2GP-PLYP-D3(BJ)": 0.39}, "singlet": {"ωB97M-V": 0.65, "PBE0-D3(BJ)": 0.72, "r²SCAN-D4": 0.88, "B2GP-PLYP-D3(BJ)": 0.44, "note": "This is a mixture of spins (⟨S²⟩ is 1.02 in ωB97M-V), so the pure singlet's gap may differ much."}}, "starts_relaxed": {"by the learned potential": 72, "by DFT": 8}, "in_ωB97X-D3(BJ)": {"parts": [{"part": "Mo", "count": 1, "Hirshfeld_charge_e": -0.41, "Hirshfeld_spin": 5.54}, {"part": "EtCp", "count": 1, "distances_Å": {"Mo–C": [2.565, 2.565, 2.565, 2.571, 2.572]}, "Hirshfeld_charge_e": -0.59, "Hirshfeld_spin": 0.46}], "zero_point_energy_eV": 3.769, "atoms_Å": "Mo 0.000 0.000 0.000; C 0.866 -1.519 -1.876; C 1.257 -0.195 -2.228; C 0.835 0.559 -3.463; C 1.742 0.286 -4.670; C 2.217 0.233 -1.268; C 2.415 -0.819 -0.328; C 1.579 -1.903 -0.705; H 0.148 -2.134 -2.424; H -0.205 0.294 -3.717; H 0.829 1.641 -3.247; H 1.416 0.849 -5.563; H 2.784 0.570 -4.447; H 1.742 -0.788 -4.922; H 2.722 1.202 -1.266; H 3.087 -0.793 0.532; H 1.494 -2.860 -0.186"}}], "notes_on_the_results": {"doubts": ["The methods disagree on the spin of EtCp⁺: the singlet is lower in ωB97M-V, by up to 0.08 eV. The relaxed EtCp⁺ is taken as the triplet in every method."]}, "run_times": ["search over shapes, conformers and spins, with the learned potential OrbMol-v2 (17 atoms): 126 s on 4 vCPUs (AMD EPYC).", "ωB97X-D3(BJ) relaxations of a neutral species, with its vibrations, and its single points in four functionals and with spin–orbit coupling, and its ions at that structure, its Hartree–Fock orbitals and its dipole in small fields, in PySCF, 2 runs (16 to 17 atoms): 939 to 3,669 s each on 8 vCPUs (AMD EPYC).", "CCSD(T) in a quadruple-zeta basis, in PySCF, 6 runs (17 atoms): 7,513 to 12,087 s each on 32 vCPUs (AMD EPYC, Intel Xeon).", "search over the ions' shapes, conformers and spins, with the learned potential OrbMol-v2, 2 runs (16 to 17 atoms): 93 to 136 s each on 4 vCPUs (AMD EPYC, Intel Xeon).", "ωB97X-D3(BJ) relaxations of a cation, with its vibrations, and its single points in four functionals and with spin–orbit coupling, in PySCF, 2 runs (16 to 17 atoms): 622 to 2,298 s each on 8 vCPUs (AMD EPYC).", "ωB97X-D3(BJ) relaxations of an anion, with its vibrations, and its single points in four functionals and with spin–orbit coupling, in PySCF, 2 runs (16 to 17 atoms): 391 to 3,362 s each on 8 vCPUs (AMD EPYC, Intel Xeon).", "ωB97X-D3(BJ) relaxations of a neutral species, with its vibrations, and its single points in four functionals and with spin–orbit coupling, and its ions at that structure, its Hartree–Fock orbitals and its dipole in small fields, in PySCF (1 atoms): 51 s on 4 vCPUs (AMD EPYC).", "CCSD(T) in a quadruple-zeta basis, in PySCF, 3 runs (1 atoms): 22 to 31 s each on 4 vCPUs (AMD EPYC).", "ωB97X-D3(BJ) relaxations of a cation, with its vibrations, and its single points in four functionals and with spin–orbit coupling, in PySCF (1 atoms): 43 s on 4 vCPUs (AMD EPYC).", "ωB97X-D3(BJ) relaxations of an anion, with its vibrations, and its single points in four functionals and with spin–orbit coupling, in PySCF (1 atoms): 40 s on 4 vCPUs (AMD EPYC).", "CCSD(T) in a quadruple-zeta basis, in PySCF, 6 runs (16 atoms): 254 to 2,076 s each on 16 vCPUs (AMD EPYC, Intel Xeon)."]}